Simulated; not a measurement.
{"formula": "BaMo3Se3", "space_group": "P6_3/m", "property": "vacancy", "of": {"defect": "Mo vacancy", "charge": 0}, "method": {"name": "r²SCAN supercell, relaxed in a fixed cell", "program": "dft", "known_error": "In 25 pure metals the vacancy's energy was 0.3 eV from the measured one on average and up to 1.1 eV off; no alloy or metallic compound was checked, and of magnetic compounds only two oxides, whose O vacancies were 0.3 and 0.9 eV too high."}, "notes": ["It is in a supercell of 56 atoms that repeats every 10.1 Å."], "structure": {"cell": {"a": 9.037, "c": 4.498}, "sites": [["Ba", "2c", "1/3", "2/3", 0.25], ["Mo", "6h", 0.0351, 0.183, 0.25], ["Se", "6h", 0.3724, 0.3009, 0.25]], "relaxed_in": "r²SCAN", "starting_structure": "a calculated one from the Materials Project"}, "values": {"formation_energy_with_its_atom_put_in_its_element_eV": -0.09, "the_same_with_no_atom_moved_eV": 0.51, "element_as": "bcc Mo (space group Im-3m)", "change_of_net_moment_muB": 0.0}, "ground_state": {"method": "r²SCAN", "program": "dft", "energy_above_hull_meV_per_atom": 61, "magnetic_order": "none"}, "notes_on_the_results": {"notes": ["Since its energy is below zero, the perfect crystal would give up some Mo to the element.", "Relaxing moves the nearest atoms: 6 Mo by 0.01 to 0.12 Å inwards; 4 Se by 0.03 Å outwards on average.", "A learned potential (PET-OMat) gave DFT its first guess, and found no other low minimum by pushing the atoms around this vacancy."]}, "run_times": {"this_property": ["The learned potential PET-OMat, relaxations of a supercell with a vacancy (55 atoms, 1 defect position): 50 s on 16 vCPUs (AMD EPYC).", "r²SCAN relaxation in a fixed cell, 2 runs (18 k-points): 80 s (56 atoms, 5 steps) and 2.2 min (55 atoms, 8 steps) on 16 vCPUs (Intel Xeon).", "r²SCAN single point, 4 runs (55 atoms): from 78 s (18 k-points) to 5.0 min (140 k-points) on 16 vCPUs (Intel Xeon), summing to 11 min.", "r²SCAN single point, 2 runs (14 atoms): 17 s (72 k-points) and 2.1 min (560 k-points) on 4 vCPUs.", "Together these used 4.2 vCPU-hours.", "Its runs, timed or not, include those on the perfect crystal, but not any shared ones behind its element's energy."]}}